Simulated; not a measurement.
{"formula": "CaPt2Sn4", "space_group": "Pnma", "property": "plasma frequency and Fermi velocity", "method": {"name": "r²SCAN", "program": "The DFT code and BoltzTraP2 26.3.1", "known_error": "In our tests on 28 metals, its plasma frequencies missed the measured ones by 13% in the median and were mostly too high, most of all in the magnets Fe and FeSn, at 1.7 and 2.6 times the measured."}, "notes": ["BoltzTraP2 interpolated the bands from 1080 irreducible k-points. The sums over the Fermi surface are at 300 K, without spin–orbit coupling. The plasma frequency is Drude's, unscreened. All electrons are taken to have one mean free path λ, which isn't calculated. Correlations that make electrons heavier are left out.", "The remaining notes are on the crystal's structure and ground state.", "r²SCAN puts grey tin, the reference for Sn, about 0.1 eV per atom too far below white tin, the metal (against the real difference in Mehl et al., arXiv:2010.07168). So a metal's formation energy can be about 0.1 eV too high for each Sn atom, as our fit to measured intermetallics also finds, with a wide scatter. That changes its energy above the hull only where elemental Sn is a competing phase."], "values": {"plasma_frequency_eV": 3.3, "rms_fermi_velocity_1e5_m_per_s": 4.61, "resistivity_times_mean_free_path_1e-16_ohm_m2": 23.6, "lowest_plasma_frequency_eV": 2.81, "highest_plasma_frequency_eV": 3.88, "resistivity_times_mean_free_path_along_best_axis_1e-16_ohm_m2": 17.9, "resistivity_times_mean_free_path_along_worst_axis_1e-16_ohm_m2": 30.4}, "structure": {"cell": {"a": 18.652, "b": 4.448, "c": 7.514}, "sites": [["Ca", "4c", 0.1438, 0.25, 0.0329], ["Pt", "4c", 0.2146, 0.25, 0.5445], ["Pt", "4c", 0.4644, 0.25, 0.7465], ["Sn", "4c", 0.0659, 0.25, 0.4802], ["Sn", "4c", 0.307, 0.25, 0.25], ["Sn", "4c", 0.3176, 0.25, 0.8277], ["Sn", "4c", 0.4656, 0.25, 0.3731]], "relaxed_in": "r²SCAN", "starting_structure": "a calculated one from the Alexandria database"}, "ground_state": {"method": "r²SCAN", "program": "dft", "energy_above_hull_meV_per_atom": 35, "magnetic_order": "none"}, "notes_on_the_results": {"notes": ["The plasma frequency is 3.88 eV along b, 3.11 along c and 2.81 along a, with a root mean square of 3.30. On their own k-mesh, these sums have 0.44 states per eV and atom at the Fermi level.", "The resistivity times λ is 17.9 × 10⁻¹⁶ Ω m² along b, 26.2 along c and 30.4 along a, with a harmonic mean of 23.6."]}, "run_times": {"this_property": ["r²SCAN single point with band energies, 10 runs (28 atoms, 84 k-points): from 54 s (bands at 33 k-points) to 4.7 min (bands at 320 k-points) on 16 vCPUs (Intel Xeon), summing to 33 min.", "BoltzTraP2, band interpolation and Boltzmann transport, 5 runs (28 atoms): from 1 s (11 bands, 33 irreducible k-points) to 5 s (12 bands, 1,080 irreducible k-points) on 4 vCPUs (AMD EPYC), summing to 13 s.", "Together these used 8.8 vCPU-hours."]}}